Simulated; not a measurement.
{"formula": "MgIn2GaSn2", "space_group": "Ibam", "property": "relaxed structure and formation energy", "method": {"name": "r²SCAN", "program": "dft", "known_error": "On alloys and other crystals with few anions or none in our tests, it missed measured formation enthalpies by 0.05 eV per atom and volumes by 1.5% on average. Its competing phases and elements may have used any of our builds. Put on one zero, their energies agreed within 0.13 meV per atom in nine of ten, but about one magnetic run in fifty ended in another state."}, "notes": ["A learned potential took the relaxation's first steps, and DFT finished it. No distortion of lower symmetry was looked for, except any that an order of spins or orbitals brings, so the crystal may be unstable against one.", "The values with spin–orbit coupling rest on a further run, with no atom moved. All the others leave it out.", "The hull is built from a list of measured and predicted phases of these elements, in the same method. Most of those were relaxed by a learned potential and then loosely by DFT, which in a few left the potential's cell as it was.", "The states at the Fermi level are averaged over about 0.1 eV.", "Our list of phases has no other structure of this formula, so none was compared.", "r²SCAN puts grey tin, the reference for Sn, about 0.1 eV per atom too far below white tin, the metal (against the real difference in Mehl et al., arXiv:2010.07168). So a metal's formation energy can be about 0.1 eV too high for each Sn atom, as our fit to measured intermetallics also finds, with a wide scatter. That changes its energy above the hull only where elemental Sn is a competing phase."], "structure": {"cell": {"a": 6.391, "b": 14.441, "c": 6.588}, "sites": [["Mg", "4a", 0, 0, 0.25], ["In", "8j", 0.237, 0.1653, 0], ["Ga", "4b", 0.5, 0, 0.25], ["Sn", "8j", 0.2306, 0.3718, 0]], "relaxed_in": "r²SCAN", "before_relaxation": {"source": "a calculated one from the Alexandria database", "space_group": "Ibam", "cell": {"a": 6.311, "b": 15.373, "c": 6.385}, "sites": [["Mg", "4a", 0, 0, 0.25], ["In", "8j", 0.2487, 0.167, 0], ["Ga", "4b", 0.5, 0, 0.25], ["Sn", "8j", 0.2443, 0.3661, 0]]}}, "values": {"formation_energy_eV_per_atom": 0.009, "energy_above_hull_meV_per_atom": 81, "cohesive_energy_eV_per_atom": 2.64, "band_gap_eV": 0.0, "states_at_fermi_level_per_eV_per_atom": 0.32, "unenhanced_sommerfeld_coefficient_mJ_per_K2_per_mol_of_atoms": 0.76, "density_g_per_cm3": 6.13, "volume_Å3_per_atom": 25.34, "magnetic_order": "none", "formation_energy_with_spin_orbit_eV_per_atom": 0.009, "band_gap_with_spin_orbit_eV": 0.0, "states_at_fermi_level_with_spin_orbit_per_eV_per_atom": 0.32, "dimensions_of_bonding": 3, "is_polar": false, "nearest_neighbours_Å": {"Ga–Sn": 2.88, "In–Sn": 2.98, "Mg–Sn": 3.02}, "neighbours": {"Mg": "4 Sn at 3.02 Å, 2 Ga at 3.20 Å, 4 In at 3.27 Å and 2 Mg at 3.29 Å", "In": "5 Sn at 2.98 to 3.34 Å, 2 Mg at 3.27 Å and 2 Ga at 3.35 Å", "Ga": "4 Sn at 2.88 Å, 2 Mg at 3.20 Å, 2 Ga at 3.29 Å and 4 In at 3.35 Å", "Sn": "2 Ga at 2.88 Å, 5 In at 2.98 to 3.34 Å and 2 Mg at 3.02 Å"}, "lowest_mixture_of_other_formulas": [{"formula": "MgInGa", "space_group": "F-43m", "share_of_atoms": 0.5, "formation_energy_eV_per_atom": -0.144, "structure_is_from": "Alexandria"}, {"formula": "Sn", "share_of_atoms": 0.333}, {"formula": "In", "share_of_atoms": 0.167}], "energy_above_that_mixture_meV_per_atom": 81}, "notes_on_the_results": {"notes": ["The formation energy is relative to hcp Mg, tetragonal In, α-Ga and grey Sn.", "No moments survive from a start with parallel spins."]}, "run_times": {"relaxation_and_ground_state": ["The learned potential PET-MAD, first guess at the structure, which DFT may not use (12 atoms): 12 s on 4 vCPUs (AMD EPYC).", "r²SCAN single point, 3 runs (12 atoms): from 13 s (120 k-points, light settings) to 23 s (120 k-points, spin-polarised, light settings) on 4 vCPUs, summing to 52 s.", "r²SCAN single point (12 atoms, 288 k-points): 15 s on 16 vCPUs (Intel Xeon).", "r²SCAN relaxation, 2 runs (12 atoms): 26 s (128 k-points, 7 steps) and 27 s (288 k-points, 5 steps) on 16 vCPUs (Intel Xeon).", "r²SCAN single point with band energies (12 atoms, 147 k-points, bands at 132 k-points): 25 s on 16 vCPUs (Intel Xeon).", "r²SCAN single point with density of states (12 atoms, 64 k-points, 512-point k-mesh for the density of states): 15 s on 16 vCPUs (Intel Xeon).", "r²SCAN+SOC single point with density of states (12 atoms, 64 k-points, 512-point k-mesh for the density of states): 55 s on 16 vCPUs (Intel Xeon).", "Together these used 48 vCPU-minutes."]}}